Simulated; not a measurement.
{"formula": "Lu5Si3O", "space_group": "I4/mcm", "property": "magnetic moments under pressure", "method": {"name": "r²SCAN, from cells of slightly less and more volume with the shape and atoms relaxed, at 0 K", "program": "dft", "known_error": "In our tests of r²SCAN on three strongly magnetic metals, the net moment's fall with pressure was within 12% of the measured one in two of them, but three times too small in YFe₂, and in 29 crystals whose d ln m/d ln V was 1 or more, another meta-GGA found no magnetic order in half, and typically differed by a factor of two in the rest."}, "caution": "Some of these results are doubtful; see the notes after them.", "structure": {"cell": {"a": 7.497, "c": 13.017}, "sites": [["Lu", "4c", 0, 0, 0], ["Lu", "16l", 0.1559, 0.6559, 0.1441], ["Si", "4a", 0, 0, 0.25], ["Si", "8h", 0.3602, 0.8602, 0], ["O", "4b", 0, 0.5, 0.25]], "relaxed_in": "r²SCAN", "starting_structure": "a guess, made by putting other elements into a known structure and scaling its cell"}, "values": {"log_moment_slope_with_log_volume": null, "hydrostatic_bulk_modulus_GPa": 77.2}, "ground_state": {"method": "r²SCAN", "program": "dft", "energy_above_hull_meV_per_atom": 34, "magnetic_order": "ferromagnetic"}, "notes_on_the_results": {"notes": ["With 2% less and more volume (steps of 0.02 in ln V), and the shape and atoms relaxed, in the same magnetic order, the pressure changes by +1.56 and −1.53 GPa, which is a bulk modulus of 77.2 GPa. Each 1% of volume changes a by 0.43% and c by 0.13%.", "The integral of the spin density's size, which is 0.13 μB per atom, changes by +9.25% when squeezed and by −3.77% when stretched. Those make no single slope, as where the spin state changes. The squeezed side alone gives a d ln m/d ln V of −4.62 and the stretched side −1.89, and neither counts as a result.", "The remaining notes are on the crystal's structure and ground state.", "DFT often gives a metal weak moments that the real one lacks, so this one's may not be real."]}, "run_times": {"this_property": ["r²SCAN relaxation in a fixed cell, 7 runs (18 atoms, 245 k-points, spin-polarised): from 32 s (1 step) to 80 s (4 steps) on 16 vCPUs (AMD EPYC), summing to 6.5 min."]}}